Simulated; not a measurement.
{"formula": "Sr3Te2S", "space_group": "I4/mmm", "property": "spin–orbit splittings at the band edges", "method": {"name": "r²SCAN with spin–orbit coupling", "program": "dft", "known_error": "In our tests on 11 semiconductors with no atom heavier than tellurium, r²SCAN's split-off energies were typically 5% under the measured ones (in Carrier and Wei, arXiv:cond-mat/0403409), while its gaps are usually too narrow, and its spin splittings have had only one test against measurement (Sakano et al., arXiv:1205.3005)."}, "notes": ["The bands, and so the gap, were made self-consistent with spin–orbit coupling, with no atom moved.", "The crystal has an inversion, which with time reversal keeps every level twofold, so no band's spins are split.", "Coordinates of k are in the reciprocal axes of the conventional cell.", "The remaining notes are on the crystal's structure and ground state.", "The gap in r²SCAN+rVV10 is typically 20 to 30% too narrow, by our tests.", "With spin–orbit coupling a gap in r²SCAN+rVV10 is usually too narrow, so it needn't be nearer the real one than the gap without."], "structure": {"cell": {"a": 4.589, "c": 19.305}, "sites": [["Sr", "2a", 0, 0, 0], ["Sr", "4e", 0, 0, 0.3433], ["Te", "4e", 0, 0, 0.168], ["S", "2b", 0, 0, 0.5]], "relaxed_in": "r²SCAN+rVV10", "starting_structure": "a calculated one from the Alexandria database"}, "values": {"r²SCAN_gap_without_the_coupling_eV": 2.15, "r²SCAN_gap_with_the_coupling_eV": 1.88, "valence_top_at": "Γ", "conduction_bottom_at": "zone-boundary point k = (0, 0, 1)", "valence_spin_splitting_meV": 0, "valence_spin_splitting_coefficient_α_eV_Å": 0, "conduction_spin_splitting_meV": 0, "conduction_spin_splitting_coefficient_α_eV_Å": 0}, "ground_state": {"method": "r²SCAN+rVV10", "program": "dft", "energy_above_hull_meV_per_atom": 64, "magnetic_order": "none"}, "notes_on_the_results": {"notes": ["Without the coupling, the valence edge at Γ has three levels within 186 meV. With it, the second pair of levels there lies 166 meV lower than the first, and the third 612 meV lower. The closest fit to one threefold level has a split-off energy of 506 meV. That doesn't count as a value, since without the coupling another level lies 531 meV lower, and the coupling here may be strong enough to mingle the two.", "Without the coupling, the conduction edge isn't a threefold level that lies clear of the other bands, so it gets no split-off energy."]}, "run_times": {"this_property": ["r²SCAN single point, 2 runs (6 atoms): 5 s (75 k-points) and 7 s (243 k-points) on 4 vCPUs (AMD EPYC).", "r²SCAN single point with band energies, 3 runs (6 atoms, 75 k-points): from 5 s (bands at 6 k-points) to 10 s (bands at 50 k-points) on 4 vCPUs (AMD EPYC), summing to 22 s.", "r²SCAN+SOC single point with band energies (6 atoms, 75 k-points, with a search for the band edges over many further k-points): 8 s on 16 vCPUs (AMD EPYC).", "Together these used 4.4 vCPU-minutes."]}}